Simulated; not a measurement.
{"material": "amorphous Ge₁₇As₈Se₇₅", "nominal_atomic_percent": {"As": 8.0, "Ge": 17.0, "Se": 75.0}, "how_its_cells_were_made": "A learned potential (a NEP) cooled 6 melts of about 100 atoms (starting temperature 1200 K) at 0.7 K/ps, under 0.3 GPa, and another, PET-MAD, annealed them. VASP, in r²SCAN+rVV10 without spin, then relaxed each glass's atoms and volume at 0 K. The melts were cooled under a load, which was chosen to bring six trial glasses near their measured densities. So fast a quench leaves more disorder than a real glass has, and the composition may really crystallise or unmix.", "cell": "Number 1 of 6. One cell's values scatter about the glass's.", "atoms_in_the_cell": {"As": 8, "Ge": 17, "Se": 75}, "structure": {"method": "A learned potential's quench, last relaxed in r²SCAN+rVV10 by our DFT code.", "cubic_cell_side_angstrom": 14.504, "positions_angstrom": {"As": [[3.77, 13.08, 11.73], [6.76, 13.41, 4.24], [3.6, 14.02, 0.25], [7.87, 2.47, 3.61], [7.19, 8.6, 4.62], [10.34, 0.06, 12.42], [8.75, 10.5, 2.31], [13.53, 2.3, 4.77]], "Ge": [[11.58, 0.75, 2.11], [2.44, 3.22, 6.78], [9.43, 1.93, 9.14], [7.31, 7.53, 12.57], [3.18, 2.41, 13.38], [7.92, 3.85, 11.45], [13.88, 6.04, 9.24], [6.5, 10.49, 12.08], [14.43, 5.43, 12.67], [1.58, 4.56, 3.7], [12.18, 11.96, 10.21], [5.45, 7.27, 7.22], [1.59, 3.36, 10.23], [4.09, 12.16, 3.11], [8.89, 5.2, 0.14], [1.36, 11.02, 11.12], [14.16, 6.93, 1.6]], "Se": [[13.91, 14.42, 4.72], [7.09, 1.55, 11.6], [13.15, 5.34, 0.15], [6.57, 4.7, 0.67], [2.16, 12.88, 9.91], [3.73, 2.72, 11.08], [11.28, 2.19, 3.95], [1.83, 6.62, 2.52], [4.83, 12.38, 5.34], [6.71, 4.54, 3.01], [10.61, 7.02, 2.71], [9.36, 11.13, 8.39], [2.64, 4.39, 0.09], [8.66, 6.95, 5.57], [1.71, 5.57, 9.36], [14.34, 9.17, 0.78], [4.93, 5.38, 8.61], [11.97, 5.15, 6.4], [8.96, 0.14, 6.03], [9.38, 11.11, 6.07], [8.32, 1.84, 1.32], [7.44, 0.71, 9.42], [1.34, 5.17, 5.99], [13.85, 7.84, 7.69], [12.92, 13.63, 8.67], [2.76, 11.32, 13.03], [0.23, 11.08, 4.18], [11.65, 7.41, 6.89], [5.48, 8.81, 13.44], [2.22, 6.03, 12.99], [1.18, 1.94, 8.35], [13.37, 13.74, 2.54], [12.8, 6.87, 3.54], [10.61, 13.01, 5.48], [12.12, 9.63, 0.32], [12.53, 14.39, 13.45], [11.37, 10.05, 9.02], [2.22, 9.8, 4.78], [14.4, 3.19, 2.75], [7.58, 8.35, 2.25], [1.59, 8.75, 10.41], [6.24, 5.47, 12.02], [9.72, 3.73, 12.98], [7.45, 12.17, 13.46], [13.64, 11.23, 11.93], [8.72, 4.21, 9.29], [7.92, 9.05, 10.83], [6.16, 12.58, 2.01], [10.2, 4.73, 2.06], [1.68, 0.58, 13.72], [3.57, 3.25, 3.55], [11.26, 1.33, 10.57], [2.58, 13.86, 2.43], [10.22, 12.37, 11.48], [3.25, 9.95, 2.72], [9.29, 7.38, 13.83], [12.34, 1.89, 0.15], [10.24, 1.9, 6.91], [2.54, 1.69, 4.98], [13.4, 10.78, 6.02], [4.97, 1.52, 0.15], [14.35, 3.16, 11.82], [4.29, 9.22, 7.94], [11.17, 10.21, 2.5], [9.21, 11.05, 0.01], [9.42, 14.3, 1.67], [5.92, 1.14, 4.2], [5.14, 7.28, 4.86], [13.11, 6.85, 11.34], [12.38, 4.32, 8.57], [3.92, 8.66, 10.2], [5.52, 11.91, 10.49], [7.78, 7.73, 7.61], [4.78, 3.52, 7.23], [14.48, 12.15, 7.71]]}}, "density": {"method": "The volume that VASP's r²SCAN+rVV10 gave after the learned potential's quench.", "known_error": "It was about 4% under the measured density in 32 chalcogenide glasses and films.", "g_per_cm3": 4.22}, "thermal_conductivity": {"method": "Calculated by the harmonic theory of Allen and Feldman, in r²SCAN+rVV10 without spin, by our plane-wave PAW DFT code. That relaxed the cell's atoms again at its volume, to 0.003 eV/Å, and found its force constants by perturbation theory, at 300 eV and Γ. They were interpolated to 4×4×4 wavevectors, with the long-ranged forces of the Born charges. A mode's diffusivity sums its couplings to the others by the heat flux, and we gave that sum's delta function a Gaussian's standard deviation of 0.38 meV, which is four spacings of the lower half of the modes. The modes have Bose–Einstein statistics, and the structure is frozen at every temperature. Anharmonicity, the long free paths of sound waves, any electrons' heat and a film's interfaces are left out.", "known_error": "It usually reads low, and it failed its check on changes. For about 35 chalcogenide glasses and films at room temperature, it gave a median of about 0.75 of the measured value, and 0.6 to 1.15 for eight in ten. Most bulk selenides read about 0.7, as did Ge₂Sb₂Te₅, the best-measured film, while one laboratory's films and two Te-rich glasses mostly read high. It followed the changes among bulk Ge–Ga–Se glasses, but among like tellurides it did worse than assuming none. Other temperatures are unchecked, and many such glasses soften or crystallise below 600 K.", "at_300_k_w_per_m_k": 0.129, "along_x_y_and_z_at_300_k_w_per_m_k": [0.13, 0.108, 0.149], "by_temperature_w_per_m_k": {"100 K": 0.117, "150 K": 0.124, "200 K": 0.127, "250 K": 0.128, "300 K": 0.129, "400 K": 0.13, "500 K": 0.13, "600 K": 0.131}}, "dielectric_response": {"method": "Perturbation theory in r²SCAN+rVV10 by our DFT code, on one shifted k-point, with the ions' part from the harmonic modes at Γ. One soft mode can dominate that part in a cell.", "known_error": "These weren't checked against measurements, and defect levels in a quenched cell's gap can inflate them. In 99 chalcogenide cells the electronic constant was a median 6% above that of a method in VASP, and the static one 9%.", "electronic_dielectric_constant": 6.58, "static_dielectric_constant": 8.4, "mean_born_charges_e": {"As": 1.64, "Ge": 2.33, "Se": -0.7}}, "run_times": ["r²SCAN+rVV10 relaxation, perturbation theory with a field and Allen–Feldman sums in our DFT code (100 atoms): 1,056 s on 16 vCPUs (AMD EPYC)."]}